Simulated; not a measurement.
{"formula": "CsKYb2P2", "space_group": "P4mm", "property": "band gap under pressure", "method": {"name": "r²SCAN+rVV10, from cells of slightly less and more volume with the shape and atoms relaxed, at 0 K", "program": "dft", "known_error": "In our tests of r²SCAN on nine mostly stiff crystals without moments, the gap's dE/d ln V was on average 1.0 eV from the measured one and its dE/dP 7 meV per GPa, though a soft crystal's error per GPa can be many times that."}, "notes": ["The remaining notes are on the crystal's structure and ground state.", "r²SCAN binds trivalent Yb too weakly, by about 0.6 eV for each Yb atom beyond its usual error, and divalent YbCl₂ by 0.4, in our tests against measurement.", "r²SCAN puts ytterbium's filled 4f states too high, so the real gap may be much wider than r²SCAN's."], "caution": "Some of these results are doubtful; see the notes after them.", "values": {"gap_slope_with_pressure_meV_per_GPa": -28.2, "gap_slope_with_log_volume_eV": 0.73, "least_direct_gap_slope_with_log_volume_eV": 0.72, "hydrostatic_bulk_modulus_GPa": 25.8}, "structure": {"cell": {"a": 4.939, "c": 7.839}, "sites": [["Cs", "1a", 0, 0, 0], ["K", "1b", 0.5, 0.5, 0.2454], ["Yb", "2c", 0.5, 0, 0.6197], ["P", "1a", 0, 0, 0.4453], ["P", "1b", 0.5, 0.5, 0.8003]], "relaxed_in": "r²SCAN+rVV10", "starting_structure": "a calculated one from the Open Quantum Materials Database"}, "ground_state": {"method": "r²SCAN+rVV10", "program": "dft", "energy_above_hull_meV_per_atom": 67, "band_gap_eV": 0.09, "band_gap_with_spin_orbit_eV": 0.0, "magnetic_order": "none"}, "notes_on_the_results": {"notes": ["With 1% less and more volume (steps of 0.01 in ln V), and the shape and atoms relaxed, the pressure changes by +0.27 and −0.25 GPa, which is a bulk modulus of 25.8 GPa. Each 1% of volume changes a by 0.33% and c by 0.33%.", "The r²SCAN+rVV10 gap changes by −7 meV when squeezed and by +8 meV when stretched, so dE/d ln V is 0.73 eV and dE/dP is −28.2 meV per GPa.", "The gap stays direct, so the least direct gap has nearly the same slope.", "A slope of under 1 eV in the volume is within the method's error, so even its sign is unsure.", "Spin–orbit coupling closes the gap in r²SCAN+rVV10, so these values, which leave it out, may be far off.", "The remaining notes are on the crystal's structure and ground state.", "Spin–orbit coupling takes the ground state's density of states at the Fermi level from 0.00 to 0.79 per eV per atom."]}, "run_times": {"this_property": ["r²SCAN+rVV10 relaxation in a fixed cell, 5 runs (6 atoms, 192 k-points): from 9 s (1 step) to 16 s (4 steps) on 4 vCPUs (AMD EPYC), summing to 66 s.", "r²SCAN+rVV10 single point with band energies, 3 runs (6 atoms, 192 k-points, bands at 146 k-points): 5 to 7 s each on 16 vCPUs (AMD EPYC), summing to 18 s.", "Together these used 9.2 vCPU-minutes."]}}